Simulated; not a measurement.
{"formula": "Fe3Al", "space_group": "Pm-3n", "property": "magnetocrystalline anisotropy and orbital moments", "method": {"name": "r²SCAN with spin–orbit coupling, by second variation with a local stand-in for r²SCAN's exchange–correlation kernel in the spins' response", "program": "dft", "known_error": "We haven't tested its orbital moments against measurements."}, "notes": ["Orbital moments are means over a site's atoms, within atomic spheres, in second variation, and positive where parallel to the atom's spin.", "The finest k-mesh has 500 points, with 65 empty bands and a smearing of 0.1 eV.", "The remaining notes are on the crystal's structure and ground state.", "r²SCAN puts the magnetic metals Cr, Fe and Co too low in energy beside many of their compounds, so one that has been made can seem unstable, most of all where that element is among its competing phases.", "r²SCAN can give a metal moments that are too large, or that the real one lacks, and can choose the wrong order."], "caution": "The crystal's structure or ground state is in some doubt; see the notes after the results.", "values": {"anisotropy_constant_MJ_per_m3": null, "spin_magnetisation_T": 1.74, "orbital_moments_μB": {"spins along a": {"Fe": 0.051, "Al": 0.006}}}, "measured": ["Measured on Fe3Al (phase not stated): saturation magnetisation 1.4 T (13 wt% Al).", "Measured on Fe3Al (Fm-3m): saturation magnetisation 1.4 T."], "structure": {"cell": {"a": 4.616}, "sites": [["Fe", "6c", 0.25, 0, 0.5], ["Al", "2a", 0, 0, 0]], "relaxed_in": "r²SCAN", "starting_structure": "a calculated one from the Alexandria database"}, "ground_state": {"method": "r²SCAN", "program": "dft", "energy_above_hull_meV_per_atom": 81, "magnetic_order": "ferromagnetic"}, "notes_on_the_results": {"notes": ["Spin–orbit coupling is added to the collinear state by second variation. In r²SCAN the spin moments within atomic spheres are Fe 2.65, Al −0.19 μB.", "The crystal and its order are cubic, so to second order in the coupling no direction is favoured. The fourth-order constant that is left isn't calculated. In a metal it is usually some hundredths of a MJ/m³, but can be much more where an atom has a large orbital moment.", "The remaining notes are on the crystal's structure and ground state.", "The crystal lies 81 meV per atom above another structure of this formula, one from our own calculations in space group R-3m.", "Another structure of this formula, one from the Materials Project in space group Fm-3m, lies 35 meV per atom below the crystal."]}, "run_times": {"this_property": ["r²SCAN single point with force-theorem magnetic anisotropy (8 atoms, 500 k-points, spin-polarised): 63 s on 4 vCPUs (Intel Xeon)."]}}